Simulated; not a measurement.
{"material": "amorphous SiO₂/largely crystalline HfO₂ with an oxide layer of 75% Mg and 25% W", "family": "dipole layers between amorphous silica and largely crystalline hafnia", "design": {"dopant": "Mg", "codopant": "W", "share": 25}, "added_cations_1e14_per_cm2": {"Mg": 5.44, "W": 1.81}, "method": "Learned potentials made this structure. NEP89 quenched the two films, and PET-MAD relaxed them, and then, with every mass set to 25 u, melted the middle of the stack at 5000 K, held it at 3200 K for 4.5 ps, cooled it to 1400 K in 9 ps and then to 100 K, and relaxed it. r²SCAN at 500 eV (PAW, Γ point, dipole correction) then relaxed it for up to 12 steps, towards 0.12 eV/Å. Atoms tagged 0 stayed where the potentials put them, and those tagged 2 moved as one body. The undoped stacks' and crystalline oxides' values were calculated beforehand in the DFT code, with the same PAW files. A threshold shift is the vacuum step of a blank, which is the same stack with a layer of HfO₂, less this stack's.", "check_against_measurements": "This method missed its check: for six elements, differences between mean shifts were 0.32 V off, where 0.25 was allowed and predicting no change gives 0.44. That supports a large change's direction, and not its size. The other quantities are unchecked. No measured shift was compared for W.", "limits": "There is no silicon channel, gate metal or fixed charge, and the layer was put at the interface by hand. The potentials have no explicit long-range electrostatics. PET-MAD's energies favour large dipoles more than r²SCAN's do, so it probably exaggerates differences between layers. The slab's free faces can set its gap. The melt's height is fixed by an assumed volume for each oxide, which the added thickness mostly repeats.", "note": "This is one small glass. Its step scatters from glass to glass by 0.6 to 1.2 V, depending on the layer, so only the mean of many is a prediction. A state's shares are as the DFT code divides it among the atoms, and another division would give other shares.", "zero_of_the_shifts": "The blank only adds HfO₂ to HfO₂, which should shift nothing, yet its vacuum step lies 0.26 ± 0.05 V from that of the stack with no layer, for an unknown cause. So the zero of these shifts is unsure by about that much, and those from the blank were mostly more negative than the measured ones. This layer's mean shift is negative from the blank and positive from the stack with no layer, so the calculation doesn't show which way it moves a threshold.", "threshold_shift_of_all_cells_V": {"mean": -0.252, "standard_error": 0.067, "cells": 127, "mean_from_the_stack_with_no_layer": 0.016}, "r2SCAN": {"vacuum_step_hafnia_less_silica_eV": -1.874, "slab_gap_eV": 2.41, "highest_filled_state_shares": {"O": 0.94, "Si": 0.05, "Hf": 0.0, "Mg": 0.01, "W": 0.0}, "lowest_empty_state_shares": {"O": 0.38, "Si": 0.02, "Hf": 0.04, "Mg": 0.0, "W": 0.55}, "threshold_shift_V": 0.381, "largest_force_left_eV_per_angstrom": 0.807, "dopants": {"Mg": {"effective_coordination_number": 4.18, "oxygen_bond_angstrom": 2.009, "share_of_its_oxygens_on_Si": 0.77, "share_of_its_oxygens_on_Hf": 0.27}, "W": {"effective_coordination_number": 4.31, "oxygen_bond_angstrom": 1.818, "share_of_its_oxygens_on_Si": 0.44, "share_of_its_oxygens_on_Hf": 0.33}}, "Si_O_Si_bridges": 41, "oxygens_on_one_Si": 15, "O_O_bonds": 0}, "HSE06_on_that_structure": {"vacuum_step_hafnia_less_silica_eV": -2.001, "slab_gap_eV": 3.546}, "structure_from_the_learned_potentials": {"cell_angstrom": [10.5, 10.5, 29.0], "elements": "O Si Si O O Si Si O O Si O O Si O O O O O Si O O O O O O O O O Si O O Si O O O Si Si O O O Si O O O Si O O Si O O Si Si Si O Si O O O O Si O O Si Si Si O Si Si O O O O Hf Hf O Hf Hf O O O Hf Hf O O O O O O O O O O Hf O O O Hf Hf Hf O O O O O O Hf O Hf O O O O O O O O O Hf Hf Hf O O O Hf O O O Hf O O Hf Hf Hf O O Hf O O Hf O O Hf O Hf O O O Mg W O O Mg Mg O O Mg O O Mg O W O Mg O", "tags": "10001011111010010011000010101010111011110000100001011100011010100010011012111211221212221212222112122111222112121122222121111112121121222211112211111111111111111111", "positions_angstrom": [[10.301, 10.475, 10.192], [2.773, 7.508, 6.26], [5.548, 6.995, 7.064], [3.584, 1.217, 8.005], [2.967, 0.394, 13.399], [3.217, 6.475, 8.77], [10.335, 6.508, 10.368], [3.303, 2.804, 14.726], [3.796, 0.452, 10.857], [4.116, 10.371, 12.358], [7.618, 2.607, 9.412], [2.497, 7.604, 7.859], [2.494, 1.366, 14.587], [8.548, 8.969, 6.102], [0.393, 4.509, 6.838], [8.533, 9.313, 11.927], [6.854, 7.806, 7.576], [10.115, 5.268, 9.201], [3.581, 1.656, 9.675], [4.007, 8.751, 12.227], [9.142, 8.653, 8.672], [6.147, 5.694, 6.302], [2.276, 0.732, 5.872], [8.913, 0.657, 7.639], [2.779, 3.832, 12.271], [10.33, 0.14, 5.494], [2.285, 2.527, 9.846], [8.212, 4.478, 7.545], [8.963, 0.168, 11.163], [4.796, 1.503, 5.722], [8.855, 6.917, 10.92], [2.027, 4.667, 6.792], [3.31, 6.883, 10.335], [9.096, 1.556, 11.863], [4.994, 2.411, 10.054], [0.05, 9.358, 9.092], [6.168, 3.379, 9.605], [1.163, 2.277, 13.986], [5.508, 0.255, 13.284], [0.038, 10.29, 14.051], [6.69, 4.342, 7.003], [7.545, 0.778, 5.378], [4.416, 7.71, 6.107], [2.776, 3.269, 6.382], [6.43, 0.65, 14.586], [5.593, 3.934, 8.145], [2.401, 5.958, 5.824], [9.656, 5.201, 7.654], [9.346, 6.672, 7.043], [8.645, 3.427, 14.371], [8.824, 0.057, 6.107], [2.249, 3.582, 13.689], [9.126, 9.848, 14.628], [0.576, 7.925, 9.788], [1.202, 10.078, 6.2], [2.55, 5.073, 8.28], [4.798, 6.534, 8.424], [0.779, 5.709, 11.352], [5.874, 8.015, 10.54], [6.364, 1.635, 6.135], [6.4, 4.579, 10.689], [6.475, 1.238, 7.718], [6.07, 5.129, 12.18], [3.366, 1.736, 6.489], [7.773, 1.135, 8.701], [0.888, 9.844, 7.79], [4.554, 7.533, 11.258], [8.456, 7.984, 7.367], [6.737, 3.186, 5.89], [4.94, 6.261, 12.232], [7.745, 0.092, 9.94], [1.851, 8.677, 5.606], [4.507, 2.962, 19.478], [4.517, 2.081, 23.196], [5.685, 3.849, 13.143], [7.947, 2.931, 19.493], [1.052, 8.292, 19.47], [2.766, 0.932, 23.62], [2.622, 4.38, 19.825], [9.815, 9.705, 19.867], [2.764, 9.998, 22.093], [6.269, 9.997, 22.091], [4.465, 1.639, 17.859], [4.517, 3.334, 21.614], [6.196, 9.697, 19.942], [6.269, 8.624, 23.561], [9.767, 8.623, 23.572], [8.028, 8.586, 21.609], [6.226, 1.855, 19.668], [2.764, 6.185, 23.621], [8.019, 4.419, 18.139], [4.517, 0.609, 21.805], [9.764, 4.743, 22.097], [8.016, 5.862, 21.801], [6.268, 0.932, 23.619], [2.696, 9.717, 19.916], [7.93, 8.267, 19.562], [4.516, 7.331, 23.193], [3.028, 5.732, 18.354], [1.008, 8.585, 21.609], [8.019, 3.336, 21.612], [0.867, 1.605, 17.976], [6.27, 4.41, 19.96], [1.138, 9.471, 17.842], [1.016, 0.612, 21.804], [2.763, 4.744, 22.099], [4.515, 5.859, 21.806], [0.942, 2.827, 19.626], [2.79, 7.204, 19.747], [6.268, 3.373, 23.567], [9.715, 7.206, 19.633], [8.019, 0.612, 21.801], [9.502, 9.935, 16.272], [1.059, 6.511, 17.93], [1.015, 3.334, 21.617], [2.762, 8.624, 23.561], [6.266, 6.184, 23.62], [8.019, 2.079, 23.195], [6.266, 4.745, 22.096], [6.27, 5.593, 18.219], [4.518, 8.584, 21.609], [9.674, 1.858, 19.845], [8.444, 8.367, 14.56], [6.151, 0.419, 18.102], [8.012, 1.57, 17.905], [7.333, 5.584, 13.181], [10.072, 4.438, 19.71], [8.018, 7.331, 23.192], [7.916, 6.988, 17.706], [9.762, 3.371, 23.571], [9.659, 0.389, 18.192], [2.763, 0.456, 18.139], [1.013, 7.332, 23.194], [6.306, 2.25, 15.005], [9.763, 6.18, 23.621], [9.767, 9.993, 22.094], [9.766, 0.928, 23.622], [1.014, 5.86, 21.805], [4.546, 8.335, 19.495], [8.055, 0.539, 14.253], [4.442, 9.651, 18.002], [9.565, 5.765, 18.218], [2.766, 3.374, 23.572], [1.016, 2.078, 23.199], [2.753, 1.848, 19.705], [2.609, 5.178, 16.444], [10.005, 5.409, 16.22], [7.702, 8.578, 16.394], [6.966, 3.947, 14.533], [1.281, 7.627, 15.307], [6.298, 7.092, 19.723], [9.756, 1.809, 13.585], [8.393, 7.441, 12.764], [1.38, 4.917, 14.218], [4.599, 4.383, 18.075], [1.011, 9.559, 15.747], [4.617, 6.909, 17.925], [6.587, 4.949, 15.957], [1.764, 4.164, 10.694], [7.824, 9.567, 18.086], [1.152, 5.924, 15.707], [6.3, 10.283, 15.978], [7.664, 8.454, 10.262], [2.359, 0.508, 15.95]]}, "structure_after_r2SCAN": {"cell_angstrom": [10.5, 10.5, 29.0], "elements": "O Si Si O O Si Si O O Si O O Si O O O O O Si O O O O O O O O O Si O O Si O O O Si Si O O O Si O O O Si O O Si O O Si Si Si O Si O O O O Si O O Si Si Si O Si Si O O O O Hf Hf O Hf Hf O O O Hf Hf O O O O O O O O O O Hf O O O Hf Hf Hf O O O O O O Hf O Hf O O O O O O O O O Hf Hf Hf O O O Hf O O O Hf O O Hf Hf Hf O O Hf O O Hf O O Hf O Hf O O O Mg W O O Mg Mg O O Mg O O Mg O W O Mg O", "tags": "10001011111010010011000010101010111011110000100001011100011010100010011012111211221212221212222112122111222112121122222121111112121121222211112211111111111111111111", "positions_angstrom": [[10.257, 10.467, 10.206], [2.773, 7.508, 6.26], [5.548, 6.995, 7.064], [3.584, 1.217, 8.005], [2.589, 0.145, 13.148], [3.217, 6.475, 8.77], [10.327, 6.528, 10.369], [2.814, 2.449, 14.646], [3.568, 0.305, 10.672], [3.805, 10.225, 12.172], [7.564, 2.579, 9.445], [2.497, 7.604, 7.859], [2.028, 1.017, 14.37], [8.548, 8.969, 6.102], [0.393, 4.509, 6.838], [8.404, 9.413, 11.996], [6.854, 7.806, 7.576], [10.115, 5.268, 9.201], [3.464, 1.614, 9.624], [3.856, 8.604, 12.111], [9.142, 8.653, 8.672], [6.147, 5.694, 6.302], [2.276, 0.732, 5.872], [8.913, 0.657, 7.639], [2.508, 3.611, 12.254], [10.33, 0.14, 5.494], [2.196, 2.53, 9.753], [8.212, 4.478, 7.545], [8.92, 0.227, 11.137], [4.796, 1.503, 5.722], [8.812, 6.928, 10.861], [2.027, 4.667, 6.792], [3.346, 6.805, 10.331], [8.933, 1.616, 11.817], [4.918, 2.274, 10.024], [0.05, 9.358, 9.092], [6.064, 3.275, 9.575], [0.742, 1.946, 13.764], [5.16, 0.171, 13.006], [-0.379, 10.065, 13.754], [6.69, 4.342, 7.003], [7.545, 0.778, 5.378], [4.416, 7.71, 6.107], [2.776, 3.269, 6.382], [6.004, 0.376, 14.375], [5.593, 3.934, 8.145], [2.401, 5.958, 5.824], [9.656, 5.201, 7.654], [9.346, 6.672, 7.043], [8.165, 3.075, 14.499], [8.824, 0.057, 6.107], [1.809, 3.266, 13.582], [8.613, 9.48, 13.86], [0.576, 7.94, 9.794], [1.202, 10.078, 6.2], [2.55, 5.073, 8.28], [4.798, 6.534, 8.424], [0.788, 5.743, 11.333], [6.056, 7.596, 11.094], [6.364, 1.635, 6.135], [6.117, 4.485, 10.66], [6.475, 1.238, 7.718], [5.632, 4.763, 12.163], [3.366, 1.736, 6.489], [7.773, 1.135, 8.701], [0.888, 9.844, 7.79], [4.492, 7.299, 11.41], [8.456, 7.984, 7.367], [6.737, 3.186, 5.89], [4.58, 5.966, 12.339], [7.71, 0.038, 9.912], [1.851, 8.677, 5.606], [3.889, 2.445, 19.069], [3.884, 1.517, 22.783], [5.268, 3.413, 12.987], [7.353, 2.414, 19.068], [0.42, 7.776, 19.058], [2.133, 0.369, 23.207], [1.993, 3.847, 19.422], [9.189, 9.166, 19.443], [2.131, 9.435, 21.68], [5.637, 9.433, 21.678], [3.855, 1.136, 17.476], [3.884, 2.77, 21.202], [5.585, 9.173, 19.534], [5.636, 8.06, 23.148], [9.134, 8.06, 23.16], [7.395, 8.022, 21.197], [5.623, 1.344, 19.264], [2.132, 5.622, 23.209], [7.395, 3.929, 17.74], [3.884, 0.046, 21.392], [9.132, 4.18, 21.684], [7.384, 5.298, 21.389], [5.635, 0.368, 23.206], [2.074, 9.183, 19.521], [7.329, 7.768, 19.137], [3.884, 6.768, 22.78], [2.419, 5.219, 17.97], [0.376, 8.022, 21.197], [7.386, 2.772, 21.2], [0.238, 1.12, 17.536], [5.651, 3.879, 19.569], [0.516, 8.98, 17.45], [0.383, 0.049, 21.391], [2.131, 4.181, 21.687], [3.883, 5.295, 21.394], [0.305, 2.293, 19.204], [2.157, 6.685, 19.351], [5.636, 2.81, 23.154], [9.103, 6.664, 19.258], [7.386, 0.049, 21.388], [8.918, 9.464, 15.796], [0.439, 6.037, 17.516], [0.383, 2.771, 21.204], [2.13, 8.061, 23.148], [5.634, 5.62, 23.207], [7.386, 1.516, 22.782], [5.634, 4.182, 21.684], [5.645, 5.125, 17.867], [3.885, 8.02, 21.197], [9.057, 1.31, 19.437], [7.869, 8.016, 14.035], [5.545, -0.082, 17.719], [7.407, 1.089, 17.483], [6.937, 5.127, 13.129], [9.435, 3.894, 19.288], [7.386, 6.768, 22.78], [7.326, 6.526, 17.339], [9.13, 2.808, 23.158], [9.04, -0.137, 17.722], [2.157, -0.053, 17.764], [0.38, 6.769, 22.781], [5.792, 1.914, 14.948], [9.131, 5.616, 23.209], [9.134, 9.43, 21.682], [9.134, 0.365, 23.209], [0.382, 5.296, 21.393], [3.92, 7.82, 19.086], [7.595, 0.316, 14.007], [3.829, 9.148, 17.604], [8.926, 5.272, 17.814], [2.134, 2.811, 23.159], [0.383, 1.515, 22.786], [2.123, 1.324, 19.308], [2.045, 4.838, 16.035], [9.341, 5.151, 15.803], [7.309, 8.221, 15.914], [6.472, 3.568, 14.455], [0.7, 7.279, 14.898], [5.686, 6.596, 19.356], [9.31, 1.613, 13.656], [7.621, 6.87, 12.446], [0.739, 4.504, 13.945], [3.985, 3.888, 17.697], [0.374, 9.189, 15.369], [3.992, 6.411, 17.559], [5.904, 4.652, 15.733], [1.595, 4.105, 10.664], [7.231, 9.089, 17.679], [0.539, 5.606, 15.378], [5.757, 9.882, 15.628], [7.606, 8.44, 10.279], [1.831, 0.049, 15.637]]}, "run_times": ["melt and quench of 2 cells with the learned potential PET-MAD, 64 runs (164 atoms): 1,999 to 5,488 s each on 4 vCPUs (AMD EPYC, Intel Xeon).", "r²SCAN relaxation, 128 runs (164 atoms): 104 to 896 s each on 16 vCPUs (AMD EPYC, Intel Xeon).", "HSE06 single point, 4 runs (164 atoms): 408 to 715 s each on 16 vCPUs (AMD EPYC, Intel Xeon)."]}